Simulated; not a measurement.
{"formula": "Sc2FeGa", "space_group": "P4/mmm", "property": "orbital make-up of the electronic states", "method": {"name": "r²SCAN, with Löwdin's projections of the states", "program": "our DFT code", "known_error": "In our tests on 61 crystals, our DFT code and VASP agreed within 0.05 eV on a centre and 1 point on a share nine times in ten, but another choice of orbitals often changes a share by 10 to 60% of itself, and typically moves a centre by 0.1 eV, or by 0.3 for an early metal's d and 0.7 for a metal's p."}, "notes": ["Our DFT code projects the states on free atoms' orbitals, made orthogonal by Löwdin's method, and our own script averages over energy, so counts and shares are approximate.", "A shell's centre is the mean energy of the middle 80% of its filled states, over all its element's atoms, and its marks are the means around their 10% and 90% points. Its count includes its share of the bonds, so a formally empty shell has one too.", "Energies are from the Fermi level, and states are counted down to −12 eV, or −17 for Sc 3d, Ga 4s and Ga 4p. A shell may have gaps between its marks, so its centre is a mean and needn't be a level. Weight in a distant band can pull a mark far out, and the centre too.", "Densities of states are of both spins, and are converged to about 5%, except beside narrow peaks and in dips. Those at the Fermi level are averaged over about 0.1 eV, so beside a steep edge they take in its tail.", "The rest of the states lies in shells that aren't named, such as most elements' outer s, or in no orbital, as between the atoms. Most metals' empty p shells aren't projected on, so their neighbours' counts and shares take in part of that weight.", "The d shell of Sc is wide enough to take in part of the neighbours' states, so its weight in the filled states and at the Fermi level can be too high.", "The remaining notes are on the crystal's structure and ground state.", "r²SCAN puts the magnetic metals Cr, Fe and Co too low in energy beside many of their compounds, so one that has been made can seem unstable, most of all where that element is among its competing phases.", "r²SCAN can give a metal moments that are too large, or that the real one lacks, and can choose the wrong order."], "caution": "The crystal's structure or ground state is in some doubt; see the notes after the results.", "values": {"filled_shells": {"Sc 3d": {"electrons_per_atom": 1.9, "centre_eV": -1.55, "lower_mark_eV": -4.1, "upper_mark_eV": -0.3}, "Fe 3d": {"electrons_per_atom": 6.8, "centre_eV": -1.97, "lower_mark_eV": -3.1, "upper_mark_eV": -0.3}, "Ga 4s": {"electrons_per_atom": 1.3, "centre_eV": -6.37, "lower_mark_eV": -8.2, "upper_mark_eV": -3.2}, "Ga 4p": {"electrons_per_atom": 2.5, "centre_eV": -2.22, "lower_mark_eV": -5.6, "upper_mark_eV": -0.5}}, "states_at_the_fermi_level_per_eV_per_atom": 0.72, "mean_states_per_eV_per_atom_in_ranges_from_the_fermi_level": {"−1.5 to 0 eV": 0.98, "−0.3 to 0 eV": 1.04, "0 to 0.3 eV": 0.69, "0 to 1.5 eV": 0.55}, "shares_at_the_fermi_level_percent": {"Fe 3d": 48, "Sc 3d": 36, "Ga 4p": 9, "Ga 4s": 1, "the rest": 7}, "states_at_the_fermi_level_per_eV_per_atom_of_its_element": {"Sc 3d": 0.51, "Fe 3d": 1.37, "Ga 4s": 0.023, "Ga 4p": 0.27}}, "structure": {"cell": {"a": 3.256, "c": 6.688}, "sites": [["Sc", "2g", 0, 0, 0.2335], ["Fe", "1c", 0.5, 0.5, 0], ["Ga", "1d", 0.5, 0.5, 0.5]], "relaxed_in": "r²SCAN", "starting_structure": "a calculated one from the Alexandria database"}, "ground_state": {"method": "r²SCAN", "program": "our DFT code", "energy_above_hull_meV_per_atom": 123, "magnetic_order": "antiferromagnetic"}, "notes_on_the_results": {"notes": ["Within 1.5 eV of the Fermi level the density of states, per eV and atom and averaged over about 0.1 eV, is highest (1.35) at −0.60 eV. It stays above half of that from −0.88 to +0.08 eV. Within 1.5 eV of the Fermi level it is lowest (0.39) at +1.15 eV.", "The remaining notes are on the crystal's structure and ground state.", "Against the structure on which the magnetic orders were first compared, the lowest one's relaxation strains the crystal by up to 2.7%."]}, "run_times": {"this_property": ["Our DFT code, r²SCAN single point with density of states (8 atoms, 363 k-points, 2,000-point k-mesh for the density of states, spin-polarised): 16 s on 16 vCPUs (AMD EPYC)."]}}